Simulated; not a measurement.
{"formula": "La5AuTe4", "space_group": "I4/m", "property": "Bader charges", "method": {"name": "r²SCAN+rVV10, with Bader's analysis of the density", "program": "our DFT code", "known_error": "In our tests on over 100 crystals, our DFT code's and VASP's mean charges of an element differed by 0.01 e in the median, and by about 0.3 e at most, in perchlorates, where our DFT code's match a calculation with all the electrons."}, "notes": ["A Bader charge is not an oxidation state: in a salt it's usually smaller, and in an alloy it also counts how the atoms share the space.", "Our own script averages the atoms' charges, and gives any maximum of the density on a bond between two like atoms of a non-metal or metalloid to those atoms.", "Electrons between the atoms, as in an electride, count as an atom's unless the density has a maximum there.", "The values leave out spin–orbit coupling."], "structure": {"cell": {"a": 10.124, "c": 6.449}, "sites": [["La", "2a", 0, 0, 0], ["La", "8h", 0.2134, 0.4017, 0], ["Au", "2b", 0, 0, 0.5], ["Te", "8h", 0.0932, 0.696, 0]], "relaxed_in": "r²SCAN+rVV10", "starting_structure": "a calculated one from the Alexandria database"}, "values": {"mean_charges_e": {"La": 1.53, "Au": -1.96, "Te": -1.42}, "mean_basin_volumes_Å3": {"La": 24.4, "Au": 40.4, "Te": 42.0}}, "ground_state": {"method": "r²SCAN+rVV10", "program": "our DFT code", "energy_above_hull_meV_per_atom": 8, "magnetic_order": "none"}, "run_times": {"this_property": ["Our DFT code, r²SCAN+rVV10 single point with Bader charges (10 atoms, 256 k-points): 17 s on 16 vCPUs (AMD EPYC)."]}}